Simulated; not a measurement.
{"formula": "KPb2Cl5", "space_group": "Pbam", "property": "the elastic constants, and the bulk, shear and Young's moduli", "method": {"name": "small strains, starting from the crystal as relaxed in RPBE", "program": "our DFT code", "run_in": "RPBE", "as_run": ["Our DFT code strained the relaxed crystal, in RPBE."], "by_quantity": ["bulk modulus: RPBE, Hill's mean"], "in_general": "The cell is strained slightly along each independent direction, its atoms are relaxed, and the elastic constants are read from the stresses, in the ground state's own method and magnetic order. The moduli are Hill's means for a dense polycrystal at 0 K. They say how a perfect crystal gives at first, and nothing of when it yields or breaks. Our DFT code, VASP or ABINIT gives the forces and stresses, and our own scripts fit the constants to them. Outside our DFT code they also relax the atoms, and they correct VASP's stress for its cutoff."}, "notes": ["Our DFT code strained the relaxed crystal, in RPBE."], "caution": "Some of these results are doubtful; see the notes after them.", "values": {"bulk_modulus_in_GPa": 8, "shear_modulus_in_GPa": 4, "Young's_modulus_in_GPa": 11}, "structure": {"cell": {"a": 10.279, "b": 12.828, "c": 8.943}, "sites": [["K", "4g", 0.1159, 0.3282, 0], ["Pb", "4e", 0, 0, 0.2371], ["Pb", "4h", 0.0796, 0.6592, 0.5], ["Cl", "4f", 0, 0.5, 0.2831], ["Cl", "4g", 0.1696, 0.0607, 0], ["Cl", "4h", 0.163, 0.1, 0.5], ["Cl", "8i", 0.1225, 0.7941, 0.2343]], "relaxed_in": "RPBE", "starting_structure": "a measured one from the Crystallography Open Database"}, "notes_on_the_results": {"notes": ["Elastic constants in GPa (atoms relaxed under strains of about 1%, x along a and y in the plane of a and b): C₁₁ = 6.7, C₁₂ = 4.5, C₁₃ = 6.9, C₂₂ = 21.4, C₂₃ = 7.7, C₃₃ = 19.9, C₄₄ = 4.3, C₅₅ = 4.8, C₆₆ = 4.5.", "A polycrystal, by Hill's mean: bulk modulus 8.0 GPa, shear modulus 4.2 GPa, Young's modulus 10.7 GPa, Poisson's ratio 0.28. The crystal is so anisotropic that the mean is only a rough guide, since Reuss's and Voigt's bounds put the bulk modulus between 6.4 and 9.6 GPa."]}, "run_times": {"this_calculation": ["Our DFT code, RPBE relaxation in a fixed cell for the elastic constants, 9 runs (32 atoms, 24 k-points): from 12 s (1 step) to 2.8 min (8 steps) on 16 vCPUs, summing to 15 min."]}}